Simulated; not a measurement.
{"formula": "BaSbS2F", "space_group": "P-1", "property": "band gap under pressure", "method": {"name": "r²SCAN+rVV10, from cells of slightly less and more volume with the shape and atoms relaxed, at 0 K", "program": "dft", "known_error": "In our tests of r²SCAN on nine mostly stiff crystals without moments, the gap's dE/d ln V was on average 1.0 eV from the measured one and its dE/dP 7 meV per GPa, though a soft crystal's error per GPa can be many times that."}, "notes": ["Its molecules, chains or layers are only weakly bound to one another, so the modulus, and any slope per GPa, is rough.", "The slopes leave out spin–orbit coupling, which can change them.", "The remaining notes are on the crystal's structure and ground state.", "The gap in r²SCAN+rVV10 is typically 20 to 30% too narrow, by our tests."], "values": {"gap_slope_with_pressure_meV_per_GPa": -122, "gap_slope_with_log_volume_eV": 3.43, "least_direct_gap_slope_with_log_volume_eV": 2.64, "hydrostatic_bulk_modulus_GPa": 28.1}, "structure": {"cell": {"a": 6.045, "b": 6.194, "c": 13.457, "alpha": 85.16, "beta": 85.74, "gamma": 89.75}, "sites": [["Ba", "2i", 0.2292, 0.4756, 0.114], ["Ba", "2i", 0.2707, 0.0167, 0.8872], ["Sb", "2i", 0.2359, 0.9694, 0.373], ["Sb", "2i", 0.2686, 0.6163, 0.6259], ["S", "2i", 0.1485, 0.361, 0.3804], ["S", "2i", 0.2156, 0.9569, 0.1981], ["S", "2i", 0.2841, 0.5282, 0.8001], ["S", "2i", 0.3454, 1.012, 0.628], ["F", "2i", -0.0001, 0.7504, 0.0013], ["F", "2i", 0.4999, 0.2532, 0.9983]], "relaxed_in": "r²SCAN+rVV10", "starting_structure": "a guess, made by putting other elements into another crystal's structure, and relaxing or resizing it with learned potentials"}, "ground_state": {"method": "r²SCAN+rVV10", "program": "dft", "energy_above_hull_meV_per_atom": 0, "band_gap_eV": 1.92, "band_gap_with_spin_orbit_eV": 1.9, "magnetic_order": "none"}, "notes_on_the_results": {"notes": ["With 2% less and more volume (steps of 0.02 in ln V), and the shape and atoms relaxed, the pressure changes by +0.61 and −0.52 GPa, which is a bulk modulus of 28.1 GPa. Each 1% of volume changes a by 0.23%, b by 0.32% and c by 0.43%, and the angles too.", "The r²SCAN+rVV10 gap changes by −67 meV when squeezed and by +70 meV when stretched, so dE/d ln V is 3.43 eV and dE/dP is −122.3 meV per GPa.", "The least direct gap changes by −51 meV when squeezed and by +55 meV when stretched, so its dE/d ln V is 2.64 eV and its dE/dP is −94.0 meV per GPa."]}, "run_times": {"this_property": ["r²SCAN+rVV10 relaxation in a fixed cell, 11 runs (20 atoms, 96 k-points): from 22 s (1 step) to 66 s (6 steps) on 16 vCPUs (AMD EPYC), summing to 8.8 min.", "r²SCAN+rVV10 single point with band energies, 3 runs (20 atoms, 24 k-points): from 11 s (bands at 58 k-points) to 17 s (bands at 62 k-points) on 16 vCPUs (AMD EPYC), summing to 44 s.", "Together these used 2.5 vCPU-hours."]}}